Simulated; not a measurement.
{"formula": "Y2Co7", "space_group": "R-3m", "property": "orbital make-up of the electronic states", "method": {"name": "r²SCAN, with Löwdin's projections of the states", "program": "our DFT code", "known_error": "In our tests on 61 crystals, our DFT code and VASP agreed within 0.05 eV on a centre and 1 point on a share nine times in ten, but another choice of orbitals often changes a share by 10 to 60% of itself, and typically moves a centre by 0.1 eV, or by 0.3 for an early metal's d and 0.7 for a metal's p."}, "notes": ["Our DFT code projects the states on free atoms' orbitals, made orthogonal by Löwdin's method, and our own script averages over energy, so counts and shares are approximate.", "A shell's centre is the mean energy of the middle 80% of its filled states, over all its element's atoms, and its marks are the means around their 10% and 90% points. Its count includes its share of the bonds, so a formally empty shell has one too.", "Energies are from the Fermi level, and states are counted down to −12 eV, or −17 for Y 4d. A shell may have gaps between its marks, so its centre is a mean and needn't be a level. Weight in a distant band can pull a mark far out, and the centre too.", "Densities of states are of both spins, and are converged to about 5%, except beside narrow peaks and in dips. Those at the Fermi level are averaged over about 0.1 eV, so beside a steep edge they take in its tail.", "The rest of the states lies in shells that aren't named, such as most elements' outer s, or in no orbital, as between the atoms. Most metals' empty p shells aren't projected on, so their neighbours' counts and shares take in part of that weight.", "The d shell of Y is wide enough to take in part of the neighbours' states, so its weight in the filled states and at the Fermi level can be too high.", "The remaining notes are on the crystal's structure and ground state.", "r²SCAN puts the magnetic metals Cr, Fe and Co too low in energy beside many of their compounds, so one that has been made can seem unstable, most of all where that element is among its competing phases.", "r²SCAN can give a metal moments that are too large, or that the real one lacks, and can choose the wrong order."], "caution": "The crystal's structure or ground state is in some doubt; see the notes after the results.", "values": {"filled_shells": {"Y 4d": {"electrons_per_atom": 2.4, "centre_eV": -2.63, "lower_mark_eV": -5.0, "upper_mark_eV": -0.6}, "Co 3d": {"electrons_per_atom": 7.8, "centre_eV": -2.72, "lower_mark_eV": -4.4, "upper_mark_eV": -1.0}}, "states_at_the_fermi_level_per_eV_per_atom": 0.73, "mean_states_per_eV_per_atom_in_ranges_from_the_fermi_level": {"−1.5 to 0 eV": 0.85, "−0.3 to 0 eV": 0.64, "0 to 0.3 eV": 0.92, "0 to 1.5 eV": 1.08}, "shares_at_the_fermi_level_percent": {"Co 3d": 73, "Y 4d": 13, "the rest": 14}, "states_at_the_fermi_level_per_eV_per_atom_of_its_element": {"Y 4d": 0.42, "Co 3d": 0.68}}, "structure": {"cell": {"a": 5.042, "c": 35.413}, "sites": [["Y", "6c", 0, 0, 0.351], ["Y", "6c", 0, 0, 0.4483], ["Co", "3a", 0, 0, 0], ["Co", "6c", 0, 0, 0.1126], ["Co", "6c", 0, 0, 0.2222], ["Co", "9d", 0.5, 0, 0.5], ["Co", "18h", 0.165, 0.835, 0.9423]], "relaxed_in": "r²SCAN", "starting_structure": "a calculated one from the Materials Project"}, "ground_state": {"method": "r²SCAN", "program": "our DFT code", "energy_above_hull_meV_per_atom": 28, "magnetic_order": "ferromagnetic"}, "notes_on_the_results": {"notes": ["Within 1.5 eV of the Fermi level the density of states, per eV and atom and averaged over about 0.1 eV, is highest (1.50) at the lower end of that range. Within 1.5 eV of the Fermi level it is lowest (0.63) at −0.15 eV.", "The remaining notes are on the crystal's structure and ground state.", "In its magnetic order, a distortion strains the crystal by up to 2.7% and shifts atoms by up to 0.06 Å, which is averaged out in the structure that is given.", "The search for the ground state has two passes, and its times and messages cover both. That descent is used where it ends clearly lower. The competing phases had no such descent, so a magnetic one may have a lower state too, which would raise the crystal against it.", "The filling of the orbitals can lower the symmetry, and so split sites and k-points that would be equivalent. The space group, polarity and names of k-points here are those of the structure with any slight distortion averaged out. To within 0.01 Å, the relaxed atoms themselves have the space group C2/m."]}, "run_times": {"this_property": ["Our DFT code, r²SCAN single point with density of states (18 atoms, 8×8×8 k-mesh, 15×15×15 k-mesh for the density of states, spin-polarised): 11 min on 16 vCPUs (Intel Xeon)."]}}